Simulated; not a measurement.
{"formula": "Rb2SiS4", "space_group": "C2/m", "property": "electric field gradients and quadrupole couplings", "method": {"name": "r²SCAN+rVV10", "program": "dft", "known_error": "In our tests on 74 crystals, 83 quadrupole couplings of various elements lay typically 10% from the measured ones, and within 25% four times in five, though small ones can be far off."}, "notes": ["The gradients are for atoms at rest. Vzz is the tensor's principal value of largest size. A coupling is the size of eQVzz/h, for the isotope's tabulated quadrupole moment Q (Stone, IAEA, INDC(NDS)-0833, 2021). A site's number counts its element's sites in the structure's order.", "The remaining notes are on the crystal's structure and ground state.", "The gap in r²SCAN+rVV10 is typically 20 to 30% too narrow, by our tests."], "values": {"sites": {"Rb1": {"Vzz_1e21_V_per_m2": -1.33, "asymmetry": 0.74, "Vzz_axis": "towards a neighbouring S", "isotope": "87Rb", "quadrupole_coupling_size_MHz": 4.3, "highest_NQR_line_MHz": 2.34}, "Rb2": {"Vzz_1e21_V_per_m2": 0.82, "asymmetry": 0.15, "Vzz_axis": "at 44° to its shortest bond (to S)", "isotope": "87Rb", "quadrupole_coupling_size_MHz": 2.63, "highest_NQR_line_MHz": 1.32}, "Si": {"Vzz_1e21_V_per_m2": -4.16, "asymmetry": 0.31}, "S1": {"Vzz_1e21_V_per_m2": 10.6, "asymmetry": 0.21, "isotope": "33S", "quadrupole_coupling_size_MHz": 17.7, "highest_NQR_line_MHz": 8.93}, "S2": {"Vzz_1e21_V_per_m2": 11.7, "asymmetry": 0.0, "isotope": "33S", "quadrupole_coupling_size_MHz": 19.7, "highest_NQR_line_MHz": 9.84}, "S3": {"Vzz_1e21_V_per_m2": 24.2, "asymmetry": 0.69, "isotope": "33S", "quadrupole_coupling_size_MHz": 40.7, "highest_NQR_line_MHz": 21.9}}}, "structure": {"cell": {"a": 14.055, "b": 7.068, "c": 9.361, "beta": 122.52}, "sites": [["Rb", "4i", 0.0861, 0, 0.3494], ["Rb", "4i", 0.3383, 0, 0.2106], ["Si", "4i", 0.3416, 0, 0.793], ["S", "4i", 0.1829, 0, 0.7568], ["S", "4i", 0.3741, 0, 0.6035], ["S", "8j", 0.085, 0.2562, 0.0374]], "relaxed_in": "r²SCAN+rVV10", "starting_structure": "a guess, made by putting other elements into another crystal's structure, and relaxing or resizing it with learned potentials"}, "ground_state": {"method": "r²SCAN+rVV10", "program": "dft", "energy_above_hull_meV_per_atom": 0, "magnetic_order": "none"}, "run_times": {"this_property": ["r²SCAN+rVV10 single point with electric field gradients (14 atoms, 108 k-points): 9 s on 16 vCPUs (AMD EPYC)."]}}